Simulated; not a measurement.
{"material": "amorphous SiO₂/largely crystalline HfO₂ with an oxide layer of 75% Mo and 25% Gd", "family": "dipole layers between amorphous silica and largely crystalline hafnia", "design": {"dopant": "Mo", "codopant": "Gd", "share": 25}, "added_cations_1e14_per_cm2": {"Gd": 1.81, "Mo": 5.44}, "method": "Learned potentials made this structure. NEP89 quenched the two films, and PET-MAD relaxed them, and then, with every mass set to 25 u, melted the middle of the stack at 5000 K, held it at 3200 K for 4.5 ps, cooled it to 1400 K in 9 ps and then to 100 K, and relaxed it. r²SCAN in VASP at 420 eV (PAW, Γ point, dipole correction) then relaxed it for up to 12 steps, towards 0.12 eV/Å. Atoms tagged 0 stayed where the potentials put them, and those tagged 2 moved as one body. A threshold shift is the vacuum step of a blank, which is the same stack with a layer of HfO₂, less this stack's. The learned potential is poor for open 4f shells, so it melted Y in place of Gd, and only the DFT relaxation tells the two apart. There Gd is trivalent, with its 4f electrons held in the core, so their levels are left out of the gap. Our DFT code has no PAW file of Eu, Gd or Yb with 4f in the core, so VASP calculated these cells. The undoped ones are our DFT code's.", "check_against_measurements": "This method missed its check: for six elements, differences between mean shifts were 0.32 V off, where 0.25 was allowed and predicting no change gives 0.44. That supports a large change's direction, and not its size. The other quantities are unchecked. Measured with Gd alone, in other stacks: about −0.35 V from a cap of unknown dose, though +0.11 V without the gate's silicon overlayer (Caraveo-Frescas et al., Applied Physics Letters, 2012). No measured shift was compared for Mo.", "limits": "There is no silicon channel, gate metal or fixed charge, and the layer was put at the interface by hand. The potentials have no explicit long-range electrostatics. PET-MAD's energies favour large dipoles more than r²SCAN's do, so it probably exaggerates differences between layers. The slab's free faces can set its gap. The melt's height is fixed by an assumed volume for each oxide, which the added thickness mostly repeats.", "note": "This is one small glass. Its step scatters from glass to glass by 0.6 to 1.2 V, depending on the layer, so only the mean of many is a prediction. A state's shares are of its weight inside VASP's PAW spheres, and another division would give other shares.", "zero_of_the_shifts": "The blank only adds HfO₂ to HfO₂, which should shift nothing, yet its vacuum step lies 0.26 ± 0.05 V from that of the stack with no layer, for an unknown cause. So the zero of these shifts is unsure by about that much, and those from the blank were mostly more negative than the measured ones.", "threshold_shift_of_all_cells_V": {"mean": -0.372, "standard_error": 0.076, "cells": 127, "mean_from_the_stack_with_no_layer": -0.111}, "r2SCAN": {"vacuum_step_hafnia_less_silica_eV": -0.691, "slab_gap_eV": 1.879, "highest_filled_state_shares": {"Si": 0.0, "O": 0.93, "Hf": 0.05, "Mo": 0.01, "Gd": 0.0}, "lowest_empty_state_shares": {"Si": 0.01, "O": 0.24, "Hf": 0.0, "Mo": 0.74, "Gd": 0.0}, "threshold_shift_V": -1.451, "largest_force_left_eV_per_angstrom": 0.175, "dopants": {"Gd": {"effective_coordination_number": 5.08, "oxygen_bond_angstrom": 2.278, "share_of_its_oxygens_on_Si": 0.33, "share_of_its_oxygens_on_Hf": 0.67}, "Mo": {"effective_coordination_number": 4.25, "oxygen_bond_angstrom": 1.805, "share_of_its_oxygens_on_Si": 0.3, "share_of_its_oxygens_on_Hf": 0.48}}, "Si_O_Si_bridges": 39, "oxygens_on_one_Si": 18, "O_O_bonds": 0}, "structure_from_the_learned_potentials": {"cell_angstrom": [10.5, 10.5, 30.0], "elements": "Si Si O O O Si O Si Si O O Si O O Si O O O O O O Si O O Si Si Si Si O O O Si O O O O Si O Si O O O O O Si O O O Si O O Si O Si O O Si O O O Si O Si O O O O O Si O Si O Hf O Hf O O O O O O O O O Hf Hf Hf Hf O O O O O O O Hf Hf Hf O O O O O Hf Hf O O O O Hf O Hf O O O Hf O Hf Hf O Hf O O Hf O O O O Hf Hf Hf O Hf O O O O O Hf O Hf O O O O Mo O Mo Mo O Mo O O Gd O O O O Mo O O Mo O O O O O O O Gd O O O", "tags": "11010011101110000100101101000010011000100000001101111100010111110011101111111111112121212122211211222122222122221212212212121221212111212111122211111111111111111111111111111", "positions_angstrom": [[8.907, 6.658, 14.893], [5.732, 7.572, 9.358], [6.332, 1.3, 5.021], [4.273, 4.04, 11.943], [5.314, 8.679, 8.228], [4.929, 1.329, 5.874], [5.712, 1.854, 11.099], [7.988, 4.276, 10.361], [1.234, 9.867, 10.544], [9.841, 3.925, 6.748], [6.463, 4.437, 10.86], [9.357, 2.381, 12.403], [0.154, 1.919, 11.467], [1.359, 10.039, 5.267], [8.41, 9.022, 7.215], [3.289, 8.158, 5.448], [5.456, 6.79, 6.244], [8.881, 5.557, 10.737], [3.045, 9.826, 7.46], [9.927, 9.384, 6.786], [4.565, 6.56, 9.819], [8.284, 3.799, 7.209], [2.334, 3.047, 10.654], [7.776, 0.277, 15.704], [10.483, 0.13, 5.912], [9.348, 6.716, 11.738], [7.74, 1.018, 5.795], [6.879, 6.454, 6.938], [4.402, 2.863, 5.954], [0.426, 1.409, 6.782], [1.694, 0.7, 9.763], [3.821, 6.833, 6.227], [3.861, 0.31, 5.184], [9.944, 3.424, 13.537], [10.413, 6.397, 15.529], [8.003, 7.577, 6.61], [0.567, 2.962, 7.174], [3.082, 6.84, 7.705], [1.096, 2.182, 10.124], [7.867, 2.301, 6.782], [8.279, 9.181, 8.807], [9.19, 0.723, 5.041], [6.716, 6.516, 8.558], [3.444, 5.372, 5.6], [4.472, 10.071, 8.234], [1.948, 3.514, 6.6], [8.49, 1.437, 13.406], [4.389, 10.46, 9.816], [2.856, 9.693, 5.83], [9.05, 6.454, 13.288], [8.461, 3.021, 11.244], [3.451, 5.826, 8.903], [6.086, 8.562, 10.598], [5.986, 4.126, 20.153], [8.104, 3.951, 8.801], [0.556, 2.949, 8.792], [3.469, 4.04, 6.55], [0.465, 6.84, 11.69], [7.447, 10.14, 6.577], [10.152, 9.893, 10.389], [5.718, 3.36, 11.818], [1.812, 4.386, 12.919], [1.953, 7.056, 10.989], [2.852, 7.125, 12.295], [3.98, 4.497, 8.055], [5.157, 0.792, 7.408], [2.184, 5.822, 9.926], [7.68, 0.042, 10.958], [2.803, 3.456, 12.142], [7.414, 4.981, 6.514], [8.652, 9.373, 10.356], [8.617, 8.063, 11.274], [7.915, 6.94, 20.873], [4.256, 2.356, 19.034], [7.993, 1.167, 20.842], [3.001, 1.813, 16.687], [8.542, 2.04, 19.086], [5.884, 2.906, 16.398], [2.393, 8.003, 21.361], [2.907, 10.5, 20.774], [5.947, 7.843, 21.26], [9.597, 5.622, 20.75], [2.468, 9.652, 24.971], [5.38, 5.759, 16.981], [2.466, 2.967, 23.445], [7.047, 4.564, 16.86], [5.965, 8.216, 23.451], [5.994, 8.961, 19.144], [4.216, 6.813, 22.965], [7.196, 5.04, 20.739], [9.468, 9.648, 24.976], [7.716, 9.335, 23.158], [2.465, 1.591, 24.918], [9.523, 8.08, 21.382], [10.084, 1.536, 16.655], [4.218, 0.302, 24.543], [1.199, 0.875, 20.998], [6.848, 1.871, 14.723], [2.466, 6.842, 24.921], [0.716, 9.335, 23.155], [0.719, 6.814, 22.964], [4.833, 0.027, 18.048], [0.716, 4.085, 23.153], [5.966, 2.968, 23.445], [7.717, 0.301, 24.544], [2.464, 4.4, 24.972], [7.715, 6.815, 22.965], [2.246, 5.606, 20.58], [4.215, 1.564, 22.962], [7.717, 5.551, 24.544], [0.719, 1.563, 22.96], [9.467, 2.967, 23.445], [2.408, 5.31, 17.615], [5.968, 4.396, 24.974], [5.973, 2.81, 21.189], [4.216, 5.551, 24.546], [7.718, 1.563, 22.961], [0.218, 5.69, 17.548], [0.717, 5.551, 24.543], [9.467, 6.838, 24.918], [9.798, 0.546, 18.436], [4.217, 4.086, 23.157], [4.37, 7.81, 19.133], [9.467, 8.217, 23.449], [6.124, 0.169, 20.562], [4.22, 9.338, 23.154], [9.466, 1.587, 24.914], [1.001, 1.387, 19.136], [2.468, 8.218, 23.448], [4.388, 1.277, 20.725], [0.717, 0.302, 24.541], [1.578, 10.002, 12.163], [3.968, 6.835, 20.769], [3.414, 4.901, 15.067], [5.966, 9.645, 24.979], [8.764, 5.146, 17.837], [9.467, 4.398, 24.972], [2.469, 2.548, 21.273], [8.944, 4.037, 19.676], [9.218, 2.806, 21.344], [0.704, 6.914, 20.759], [5.968, 1.586, 24.913], [7.717, 4.086, 23.155], [5.964, 6.837, 24.92], [2.853, 10.083, 14.62], [7.987, 9.337, 16.687], [0.529, 3.94, 15.998], [5.805, 10.478, 11.071], [4.628, 1.459, 17.012], [7.762, 10.219, 18.423], [2.065, 0.587, 13.551], [0.332, 4.134, 18.875], [1.885, 8.459, 10.122], [2.481, 3.768, 19.412], [0.476, 7.13, 18.784], [6.248, 3.092, 13.311], [6.395, 8.62, 17.022], [3.073, 1.986, 12.97], [10.055, 2.716, 15.318], [6.747, 3.802, 18.764], [5.283, 10.212, 12.638], [3.667, 5.916, 16.443], [9.69, 0.153, 20.586], [4.6, 4.921, 20.103], [3.037, 7.379, 15.755], [8.271, 3.116, 15.68], [0.696, 1.3, 14.396], [5.199, 0.809, 15.404], [8.498, 8.179, 15.278], [1.794, 6.223, 13.894], [9.765, 9.374, 17.291], [7.73, 5.714, 15.397], [7.501, 7.674, 19.141]]}, "structure_after_r2SCAN": {"cell_angstrom": [10.5, 10.5, 30.0], "elements": "Si Si O O O Si O Si Si O O Si O O Si O O O O O O Si O O Si Si Si Si O O O Si O O O O Si O Si O O O O O Si O O O Si O O Si O Si O O Si O O O Si O Si O O O O O Si O Si O Hf O Hf O O O O O O O O O Hf Hf Hf Hf O O O O O O O Hf Hf Hf O O O O O Hf Hf O O O O Hf O Hf O O O Hf O Hf Hf O Hf O O Hf O O O O Hf Hf Hf O Hf O O O O O Hf O Hf O O O O Mo O Mo Mo O Mo O O Gd O O O O Mo O O Mo O O O O O O O Gd O O O", "tags": "11010011101110000100101101000010011000100000001101111100010111110011101111111111112121212122211211222122222122221212212212121221212111212111122211111111111111111111111111111", "positions_angstrom": [[9.223, 6.68, 14.856], [5.735, 7.572, 9.359], [6.332, 1.3, 5.021], [4.389, 3.979, 11.838], [5.314, 8.679, 8.228], [4.929, 1.329, 5.874], [5.865, 1.849, 11.037], [8.121, 4.194, 10.379], [1.308, 9.804, 10.472], [9.841, 3.925, 6.748], [6.65, 4.45, 10.983], [9.436, 2.227, 12.312], [0.235, 1.768, 11.393], [1.359, 10.039, 5.267], [8.41, 9.022, 7.215], [3.289, 8.158, 5.448], [5.456, 6.79, 6.244], [9.147, 5.362, 10.781], [3.045, 9.826, 7.46], [9.927, 9.384, 6.786], [4.574, 6.55, 9.809], [8.284, 3.799, 7.209], [2.419, 2.914, 10.613], [8.2, 0.369, 15.734], [10.483, 0.13, 5.912], [9.483, 6.639, 11.694], [7.74, 1.018, 5.795], [6.879, 6.454, 6.938], [4.402, 2.863, 5.954], [0.426, 1.409, 6.782], [1.655, 0.622, 9.605], [3.821, 6.833, 6.227], [3.861, 0.31, 5.184], [10.082, 3.276, 13.4], [10.742, 6.432, 15.459], [8.003, 7.577, 6.61], [0.567, 2.962, 7.174], [3.082, 6.84, 7.705], [1.146, 2.11, 10.062], [7.867, 2.301, 6.782], [8.279, 9.181, 8.807], [9.19, 0.723, 5.041], [6.716, 6.516, 8.558], [3.444, 5.372, 5.6], [4.472, 10.071, 8.234], [1.948, 3.514, 6.6], [8.55, 1.298, 13.287], [4.43, 10.481, 9.813], [2.856, 9.693, 5.83], [9.26, 6.432, 13.257], [8.546, 2.843, 11.13], [3.466, 5.816, 8.894], [6.086, 8.553, 10.593], [6.53, 3.998, 20.035], [8.104, 3.951, 8.801], [0.556, 2.949, 8.792], [3.469, 4.04, 6.55], [0.56, 6.948, 11.596], [7.447, 10.14, 6.577], [10.218, 9.686, 10.461], [5.853, 3.317, 11.833], [1.947, 4.382, 12.823], [2.047, 7.06, 10.931], [2.981, 7.141, 12.214], [3.98, 4.497, 8.055], [5.157, 0.792, 7.408], [2.21, 5.774, 9.915], [7.747, -0.083, 11.015], [2.918, 3.413, 12.066], [7.414, 4.981, 6.514], [8.686, 9.254, 10.364], [8.58, 7.854, 11.142], [8.49, 6.803, 20.719], [4.858, 2.298, 18.931], [8.549, 1.016, 20.708], [3.394, 1.735, 16.764], [9.06, 1.926, 18.973], [6.23, 2.807, 16.376], [2.956, 7.862, 21.198], [3.47, 10.381, 20.634], [6.528, 7.731, 21.107], [10.157, 5.504, 20.585], [3.057, 9.518, 24.802], [5.79, 5.627, 16.9], [3.055, 2.834, 23.276], [7.484, 4.468, 16.794], [6.554, 8.083, 23.282], [6.536, 8.816, 19.093], [4.805, 6.68, 22.796], [7.754, 4.92, 20.596], [10.056, 9.514, 24.806], [8.305, 9.202, 22.989], [3.054, 1.458, 24.749], [10.091, 7.952, 21.217], [10.515, 1.706, 16.654], [4.807, 0.169, 24.374], [1.772, 0.759, 20.864], [7.085, 1.791, 14.693], [3.055, 6.709, 24.751], [1.305, 9.202, 22.986], [1.308, 6.681, 22.795], [5.274, -0.062, 18.147], [1.305, 3.952, 22.983], [6.555, 2.835, 23.276], [8.306, 0.168, 24.375], [3.053, 4.267, 24.803], [8.304, 6.682, 22.796], [2.781, 5.486, 20.383], [4.804, 1.431, 22.792], [8.306, 5.418, 24.375], [1.308, 1.43, 22.79], [10.056, 2.834, 23.276], [2.838, 5.191, 17.425], [6.557, 4.263, 24.805], [6.543, 2.676, 21.052], [4.805, 5.418, 24.377], [8.307, 1.43, 22.792], [0.658, 5.587, 17.409], [1.306, 5.418, 24.374], [10.056, 6.705, 24.749], [10.367, 0.511, 18.328], [4.806, 3.952, 22.988], [4.928, 7.662, 19.011], [10.056, 8.084, 23.28], [6.683, 0.038, 20.508], [4.808, 9.204, 22.985], [10.055, 1.454, 24.745], [1.577, 1.333, 19.018], [3.056, 8.085, 23.279], [4.958, 1.134, 20.593], [1.306, 0.169, 24.372], [1.782, 9.994, 12.057], [4.515, 6.681, 20.63], [3.853, 4.884, 14.874], [6.555, 9.512, 24.81], [9.237, 5.021, 17.718], [10.056, 4.265, 24.803], [3.055, 2.409, 21.13], [9.479, 3.908, 19.547], [9.795, 2.679, 21.191], [1.261, 6.792, 20.602], [6.556, 1.452, 24.743], [8.306, 3.952, 22.986], [6.553, 6.704, 24.751], [3.069, 10.076, 14.574], [8.456, 9.373, 16.624], [0.915, 4.0, 15.689], [5.863, 10.47, 11.064], [5.028, 1.348, 17.061], [8.344, 10.107, 18.438], [2.242, 0.535, 13.485], [0.813, 4.013, 18.689], [2.035, 8.44, 10.023], [2.969, 3.606, 19.228], [0.974, 7.012, 18.632], [6.343, 3.012, 13.331], [6.863, 8.657, 16.985], [3.188, 1.995, 12.973], [10.37, 2.721, 15.208], [7.272, 3.664, 18.643], [5.284, 10.247, 12.623], [4.108, 5.844, 16.304], [10.283, 0.063, 20.441], [5.154, 4.801, 20.002], [3.444, 7.336, 15.698], [8.574, 3.087, 15.553], [0.802, 1.17, 14.304], [5.561, 0.657, 15.439], [8.859, 8.225, 15.186], [2.108, 6.195, 13.904], [10.288, 9.447, 17.086], [8.074, 5.736, 15.41], [8.045, 7.535, 18.99]]}, "run_times": ["melt and quench of 2 cells with the learned potential PET-MAD, 64 runs (173 atoms): 2,677 to 6,083 s each on 4 vCPUs (AMD EPYC, Intel Xeon).", "r²SCAN relaxation in VASP, 128 runs (173 atoms): 1,698 to 10,120 s each on 16 vCPUs (AMD EPYC, Intel Xeon).", "HSE06 single point in VASP, 4 runs (173 atoms): 1,449 to 2,208 s each on 16 vCPUs (AMD EPYC, Intel Xeon)."]}